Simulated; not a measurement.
{"formula": "Ho7FeI12", "space_group": "R-3", "property": "magnetic ground state among collinear orders", "method": {"name": "r²SCAN+rVV10", "program": "our DFT code", "known_error": "On insulators without a U in our tests, it told rightly whether a magnet has a net moment or is an antiferromagnet in 124 of 135, missed measured ordered moments by 0.4 μB on average, and gave an order to 9 of 22 that really have none. Its competing phases and elements may have used any of our builds. Put on one zero, their energies agreed within 0.13 meV per atom in nine of ten, but about one magnetic run in fifty ended in another state."}, "notes": ["The moments are spins alone, and a site's is that within a sphere whose radius is about 0.4 of its atom's shortest bond.", "A label such as Ho2 counts that element's sites, in the structure's order.", "Ho is calculated as trivalent, with its 4f electrons held in the core, so their moment and levels are left out. Its PAW file is pslibrary's, regenerated with an added f projector that was set by agreement with VASP.", "The ground state leaves out spin–orbit coupling, which may narrow or close its gap.", "Without a U, the gap in r²SCAN+rVV10 of a compound with moments on an open d shell can be several times too narrow."], "caution": "Some of these results are doubtful; see the notes after them.", "values": {"magnetic_order_without_4f_moments": "ferrimagnetic", "kind_of_order_is_decided_in_this_method": false, "net_moment_without_4f_moments_μB_per_formula_unit": 1.0, "magnetisation_without_4f_moments_T": 0.016, "site_moments_without_4f_moments_μB": {"Ho2": 0.06, "Fe": -0.52}, "list_of_orders": [{"order": "spins opposed in 2/3 of the Fe–Fe pairs at 9.50 Å", "energy_meV_per_magnetic_atom": -1.4}, {"order": "spins opposed in 1/3 of the Fe–Fe pairs at 9.50 Å", "energy_meV_per_magnetic_atom": -0.9}, {"order": "spins opposed in all of the Fe–Fe pairs at 9.50 Å", "energy_meV_per_magnetic_atom": -0.8}, {"order": "parallel spins on Fe", "energy_meV_per_magnetic_atom": 0}]}, "structure": {"cell": {"a": 15.264, "c": 10.596}, "sites": [["Ho", "3a", 0, 0, 0], ["Ho", "18f", 0.0432, 0.1559, 0.3645], ["Fe", "3b", 0, 0, 0.5], ["I", "18f", 0.0168, 0.587, 0.1609], ["I", "18f", 0.0508, 0.1809, 0.8379]], "relaxed_in": "r²SCAN+rVV10", "starting_structure": "a measured one from the Crystallography Open Database"}, "ground_state": {"method": "r²SCAN+rVV10", "program": "our DFT code", "energy_above_hull_meV_per_atom": 0}, "notes_on_the_results": {"notes": ["By their coarse meshes of k-points, the list's energies can be several meV off.", "The magnetic order is undecided, since an order that lay near or below parallel spins in rougher runs has no final run on this structure. The values are for the lowest that has one. The largest moments, on Fe, are outweighed by an opposed spin that is spread over the other atoms and between them.", "This is the lowest state found from ten collinear starts. The list's distances and energies, per Fe, are from rougher runs with fewer k-points, on the structure to which parallel spins first relaxed. With the two compared states relaxed and with the full k-points, the best other state whose large spins aren't parallel lies 1.1 meV per Fe higher. The list leaves out the state without moments, which lies at +144.", "Parallel spins gain 16.0 meV per Fe on leaving the crystal's symmetry, under which the electrons share a degenerate level's orbitals equally. That comes from filling some of those orbitals rather than others, together with the distortion, and mostly from the filling if the atoms hardly move.", "A distortion to a lower symmetry strains the crystal by up to 0.4% and shifts atoms by up to 0.07 Å, which is averaged out in the structure that is given.", "Another order, which lay 0.9 meV per Fe below parallel spins in the rougher runs, has no final run on this state's structure. So their lead may be smaller.", "Its bands and formation energy have no values with spin–orbit coupling, since VASP, which has to add it for this crystal, doesn't find our DFT code's moments in r²SCAN."]}}